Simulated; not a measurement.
{"formula": "RbHg2GaF8", "space_group": "P-1", "property": "refractive index and optical absorption", "method": {"name": "r²SCAN by independent particles, moved to HSE06's gap, without excitons, local fields, phonons or spin–orbit coupling", "program": "dft", "known_error": "In our tests on 54 crystals with direct gaps over 1.2 eV, it missed the refractive index measured below the gap by 3% on average, while Abbe numbers were about a quarter too high, and absorption near the edge was often only half the measured."}, "notes": ["If p, d or f levels of Hg form a band edge, spin–orbit coupling mixes them, which can brighten a weak or forbidden transition, though not one that parity forbids, and can shrink the spread between polarisations.", "The onsets rest on HSE06's gap, which is too narrow in such halides, and leave out excitons, which lower a real edge and so take back part of that error. In our tests on five, that gap lay from 1.5 eV under the measured edge of absorption to 0.3 above it.", "The remaining notes are on the crystal's structure and ground state.", "The gap of a halide in r²SCAN is typically 25 to 35% too narrow, by our tests."], "caution": "The crystal's structure or ground state is in some doubt; see the notes after the results.", "structure": {"cell": {"a": 5.303, "b": 5.263, "c": 7.099, "alpha": 64.93, "beta": 86.04, "gamma": 81.93}, "sites": [["Rb", "1a", 0, 0, 0], ["Hg", "2i", 0.4703, 0.3828, 0.2842], ["Ga", "1b", 0, 0, 0.5], ["F", "2i", -0.0215, 0.6951, 0.7586], ["F", "2i", 0.237, 0.7549, 0.4196], ["F", "2i", 0.2861, 0.1062, 0.5884], ["F", "2i", 0.4814, 0.2581, 0.9904]], "relaxed_in": "r²SCAN", "starting_structure": "a calculated one from the Alexandria database"}, "values": {"refractive_index_at_long_wavelengths": 1.61, "electronic_permittivity": 2.58, "refractive_index_at_589_nm": 1.63, "refractive_index_at_589_nm_by_polarisation": {"at 21° from b": 1.6, "nearly perpendicular to the bc plane": 1.6, "at 46° from c": 1.68}, "birefringence_at_long_wavelengths": 0.075, "birefringence_at_589_nm": 0.08, "abbe_number": 44, "onset_of_direct_absorption_at_1_per_μm_eV": 4.33, "onset_above_band_gap_eV": 0.28, "onset_of_direct_absorption_at_10_per_μm_eV": 5.85, "direct_absorption_at_589_nm_per_μm": 0, "efficiency_of_an_ideal_solar_cell_0.5_μm_thick_by_direct_absorption_percent": 0.0}, "ground_state": {"method": "r²SCAN", "program": "dft", "energy_above_hull_meV_per_atom": 57, "magnetic_order": "none"}, "notes_on_the_results": {"notes": ["Every transition is moved up by 1.34 eV, which makes the least direct gap 4.12 eV, as in HSE06. The band gap in HSE06 is 4.06 eV, and without phonons nothing is absorbed between the two.", "The transition across r²SCAN's least direct gap, at Γ, is weak: its Kane energy 2|p|²/m is 0.29 eV, as a mean over polarisations. The first transition at that point whose mean Kane energy is 1 eV or more lies 1.80 eV higher.", "Some polarisation reaches 1 per μm at 4.15 eV, and at 4.96 eV all of them do, a spread of 0.81 eV. The first polarisation lies at 14° from b and the last at 24° from c, 87° apart.", "Up to 11 eV, the mean ε₂, smoothed by 0.1 eV, has peaks of 1.4 at 6.7 eV and 1.0 at 9.7 eV.", "The remaining notes are on the crystal's structure and ground state.", "The crystal's relaxation moved far from the starting structure."]}, "run_times": {"this_property": ["HSE06 single point with band energies (12 atoms, 60 k-points, bands at 7 k-points): 31 s on 16 vCPUs (Intel Xeon).", "r²SCAN single point with independent-particle optics (12 atoms, 112 k-points, 97 bands, k·p interpolation between the k-points): 76 s on 4 vCPUs (Intel Xeon).", "r²SCAN single point with independent-particle optics (12 atoms, 112 k-points, 1 k-point for the optics, 20 empty bands): 30 s on 4 vCPUs (Intel Xeon).", "Together these used 15 vCPU-minutes."]}}